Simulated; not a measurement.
{"property": "how strain changes a hop's barrier", "host": "wurtzite AlN", "formula": "AlN", "defect": "an interstitial Ag", "symbol": "Ag_i", "method": "Plane-wave PAW DFT, in a supercell of 160 sites with one k-point away from Γ, Gaussian smearing of 0.01 eV and no symmetry, at 0 K and without vibrations, dispersion or spin–orbit coupling. The starts are the lowest form and the highest saddle of the lowest path for long-range travel that a search with elastic bands had found in r²SCAN, without strain and with an older build. r²SCAN relaxed the atoms to 0.005 eV/Å without strain, and to 0.01 at each strain of the series. The saddle, to twice those forces, came from a minimum-mode search that tested its curvature and order once but not its ends, and was mostly followed by relaxations across that mode and our own Newton steps along it. HSE06 and PBEsol each moved the atoms again, without strain. Each method has its own lattice and elastic constants, and its cutoff's middle is 570 eV in r²SCAN, 510 eV in HSE06 and 510 eV in PBEsol. Each relaxed cell was searched for lower electronic states. A strained one starts from the unstrained structure and magnetic order, so another form may come lower under strain. Dipoles come from the stress less the perfect supercell's, averaged over the defect's own symmetry. Charged formation energies have Kumagai and Oba's correction, with r²SCAN's static permittivity and its slope in the strain. Their dipoles take the band edge's own slope, in place of the program's estimated offset. A barrier is a plain difference of energies.", "known_error": "This kind missed its check against measurements. The main methods missed five measured migration volumes, all small, by 93% of their mean size on average. Only one was in a host with a gap, germanium, where r²SCAN has the right sign but over twice the size. No saddle's anisotropy was checked. A migration volume can depend on the supercell's size, mostly in oxides and Ge. In r²SCAN a larger supercell changed 13 of 77 migration volumes by over 10% and 0.5 Å³, with a median of 19% among those. Ten of them were among the 32 in oxides, and two among the five in Ge.", "definitions": "Strain and stress are positive in tension. The conventional cell's a lies along x and its b in the plane of x and y, and tensors are listed as xx, yy, zz, yz, xz and xy. The elastic dipole is minus the formation energy's slope in the strain, with the atoms' chemical potentials fixed. The relaxation volume is that energy's slope in the pressure, where 1 Å³ is 6.24 meV/GPa. It's the crystal's change of volume at a fixed number of sites. An atom's listed neighbours are only its nearest, and may leave out bonds that are over about a tenth longer. A charged defect's values depend on where its electrons go, and have the Fermi level tied to the valence band's top unless they name the conduction band. Where a strain splits either edge, dipoles and slopes take its mean. The barrier is the saddle's energy over the lowest form's, which needn't lie beside it, and leaves out the defect's formation. The migration dipole is the saddle's less the mean over the lowest form's orientations, and a positive migration volume means that pressure raises the barrier. Under biaxial strain the crystal is a film on the named plane with a free face, and under uniaxial stress a bar along the named direction with free sides, both by linear elasticity. Slopes are for the printed orientation under each equivalent plane or direction. The series takes at each sign the one that lowers the energy most, as if the defect could turn, and does so for the form and the saddle separately, so it gives the easiest copy of this hop, which needn't be enough for long-range travel. The barrier's slopes hold only while a strain splits the lowest form's orientations by less than kT.", "notes": ["This charge needn't be the stable one at a given Fermi level.", "Without strain, one such path runs only within one plane, or any equivalent one, and the search found none as low that spreads further."], "host_crystal": {"space_group": "P6_3mc", "a_b_c_Å": {"r²SCAN": [3.107, 3.107, 4.979], "HSE06": [3.105, 3.105, 4.968], "PBEsol": [3.113, 3.113, 4.982]}, "volume_per_atom_Å3": {"r²SCAN": 10.41, "HSE06": 10.37, "PBEsol": 10.45}, "bulk_modulus_GPa": {"r²SCAN": 210, "HSE06": 212, "PBEsol": 200}, "elastic_constants_in_r²SCAN_GPa": {"C11": 407, "C12": 137, "C13": 105, "C33": 383, "C44": 123, "C66": 135}, "band_gap_eV": {"r²SCAN": 4.91, "HSE06": 5.62, "PBEsol": 4.11}, "gap_under_pressure_meV_per_GPa": {"r²SCAN": 42.1, "HSE06": 43.7, "PBEsol": 41.2}}, "lowest_form": {"charge": 1, "net_spin_μB": 0, "structure_in_r²SCAN": {"point_group_within_0.1_Å": "m", "in_words": "One Ag lies between the sites, with 1 N at 2.04 Å, 1 Al at 2.23 Å, 2 N at 2.29 to 2.30 Å and 4 Al at 2.47 to 2.57 Å. One Al lies between the sites, with 4 N at 1.81 to 1.93 Å, 1 Ag at 2.23 Å and 3 Al at 2.47 to 2.55 Å. A site of Al, which in the perfect crystal has 4 neighbours at a mean 1.89 Å, is empty, with 3 N at 2.00 to 2.04 Å and 1 N at 2.67 Å from its middle. The host's other largest moves are N by 0.77 Å.", "nearest_atoms_Å": ["Al 0.34 -0.20 -1.01", "Ag -0.58 0.34 0.95", "N 1.88 -1.09 -0.70", "N -1.36 -1.07 -0.70", "N 0.24 1.71 -0.70", "N 0.27 -0.15 -2.94", "N 0.27 -0.16 2.73", "Al 0.29 1.75 2.78", "Al 1.97 -1.15 -2.61", "Al -1.37 -1.13 2.77", "Al 0.23 1.80 -2.59", "Al -1.44 -1.11 -2.59", "Al -1.33 2.61 0.02", "Al -2.93 -0.15 0.01"]}, "Bader_charges_and_volumes_in_r²SCAN": "Ag +0.11 e and 15.3 Å³; Al +2.49 e and 3.4 Å³; the perfect host's Al +2.50 e and 3.7 Å³; the perfect host's N -2.50 e and 17.1 Å³", "elastic_dipole_eV": {"r²SCAN": [18.3, 17.5, 32.1, 0.2, -0.3, -0.7], "HSE06": [18.0, 17.3, 31.6, 0.1, -0.2, -0.6], "PBEsol": [17.3, 16.5, 30.0, 0.2, -0.3, -0.7]}, "relaxation_volume_Å3": {"r²SCAN": 17.8, "HSE06": 17.3, "PBEsol": 17.5}, "relaxation_volume_with_the_Fermi_level_at_the_conduction_band_Å3": {"r²SCAN": 24.5, "HSE06": 24.3, "PBEsol": 24.1}}, "saddle": {"charge": 1, "net_spin_μB": 0, "structure_in_r²SCAN": {"point_group_within_0.1_Å": "m", "in_words": "One Ag lies between the sites, with 3 N at 2.16 to 2.19 Å, 3 Al at 2.37 Å, 1 Al at 2.57 Å, 1 N at 2.57 Å and 2 Al at 2.75 to 2.77 Å. One Al has 3 N at 1.80 to 1.92 Å, 1 Ag at 2.37 Å and 1 Al at 2.57 Å, and lies 0.83 Å from a site of Al, which in the perfect crystal has 4 neighbours at a mean 1.89 Å. The host's other largest moves are Al by 0.85 Å, N by 0.43 Å, N by 0.41 Å and Al by 0.32 Å.", "nearest_atoms_Å": ["Al -0.56 0.62 -0.84", "Ag 0.56 -0.62 0.84", "N -2.14 1.50 -0.70", "N 1.09 1.50 -0.74", "N -0.61 -1.29 -0.89", "N 1.01 -2.14 2.31", "N -0.54 0.55 2.30", "Al 1.07 -2.21 -0.86", "Al -0.62 -1.29 2.78", "Al -2.19 1.53 -2.61", "Al 2.64 0.59 -0.06", "N 2.59 0.56 1.88", "Al 2.60 -1.24 2.58", "Al 1.03 1.48 2.58"]}, "Bader_charges_and_volumes_in_r²SCAN": "Ag +0.08 e and 15.0 Å³; Al +2.48 e and 3.7 Å³", "elastic_dipole_eV": {"r²SCAN": [21.9, 21.5, 34.1, -0.6, -1.1, 0.4], "HSE06": [21.8, 21.4, 33.3, -0.6, -1.1, 0.4], "PBEsol": [20.9, 20.6, 31.6, -0.7, -1.2, 0.3]}, "relaxation_volume_Å3": {"r²SCAN": 20.2, "HSE06": 19.7, "PBEsol": 19.9}, "relaxation_volume_with_the_Fermi_level_at_the_conduction_band_Å3": {"r²SCAN": 26.9, "HSE06": 26.7, "PBEsol": 26.5}}, "hop": {"largest_moves_between_its_ends": "Ag by (-0.7, 1.3, 0.0) Å, Al by (-0.1, 0.0, -1.0) Å and Al by (0.0, 0.1, 1.0) Å", "barrier_eV": {"r²SCAN": 0.97, "HSE06": 0.97, "PBEsol": 0.92}, "migration_dipole_eV": {"r²SCAN": [4.1, 3.6, 2.1, -0.6, -1.1, 0.4], "HSE06": [4.2, 3.8, 1.7, -0.6, -1.1, 0.4], "PBEsol": [4.0, 3.7, 1.7, -0.7, -1.2, 0.3]}, "migration_volume_Å3": {"r²SCAN": 2.4, "HSE06": 2.4, "PBEsol": 2.4}, "slopes_of_the_barrier": {"meV_per_%_of_biaxial_strain": {"(0 0 1)": {"r²SCAN": -66, "HSE06": -71, "PBEsol": -67}}, "meV_per_%_of_strain_under_uniaxial_stress": {"[1 0 0], [1 1 0]": {"r²SCAN": -26, "HSE06": -28, "PBEsol": -26}, "[0 1 0]": {"r²SCAN": -18, "HSE06": -20, "PBEsol": -19}}}, "classical_rates_with_an_assumed_prefactor_of_1e13_per_s": {"at_400_°C": {"log10_of_hops_per_s": {"r²SCAN": 5.8, "HSE06": 5.7, "PBEsol": 6.1}, "factor_at_1_GPa_of_pressure": {"r²SCAN": 0.77, "HSE06": 0.77, "PBEsol": 0.77}, "range_of_the_methods_in_decades": 0.3}, "at_1000_°C": {"log10_of_hops_per_s": {"r²SCAN": 9.2, "HSE06": 9.2, "PBEsol": 9.3}, "factor_at_1_GPa_of_pressure": {"r²SCAN": 0.87, "HSE06": 0.87, "PBEsol": 0.87}, "range_of_the_methods_in_decades": 0.2}}}, "agreement_of_the_methods": "Each of the defect's volumes and slopes has 3 methods. Of the 8 that aren't close to zero, they agree on every sign, and their range is a median 2% of the largest size.", "series_in_r²SCAN": {"hydrostatic_pressure": {"volume_change_%": [-1.5, 0.0, 1.5], "pressure_GPa": [3.24, 0.0, -3.05], "lowest_form": {"mean_distance_from_Ag_to_its_1_nearest_N_Å": [2.03, 2.038, 2.045]}, "saddle": {"mean_distance_from_Ag_to_its_3_nearest_N_Å": [2.169, 2.177, 2.186]}, "barrier_eV": [1.014, 0.966, 0.919]}, "biaxial_strain_on_(0 0 1)": {"strain_%": [-2.0, -1.0, 0.0, 1.0, 2.0], "stress_GPa": [-10.58, -5.08, 0.0, 4.68, 8.97], "volume_change_per_unit_strain": 1.45, "lowest_form": {"mean_distance_from_Ag_to_its_1_nearest_N_Å": [2.014, 2.026, 2.038, 2.05, 2.062]}, "saddle": {"mean_distance_from_Ag_to_its_3_nearest_N_Å": [2.154, 2.165, 2.177, 2.19, 2.204]}, "barrier_eV": [1.106, 1.034, 0.966, 0.902, 0.84]}, "uniaxial_stress_along_[1 0 0]_unless_another_is_named": {"strain_%": [-1.0, 0.0, 1.0], "stress_GPa": [-3.56, 0.0, 3.39], "volume_change_per_unit_strain": 0.52, "lowest_form": {"direction": ["[1 1 0]", null, "[1 0 0]"], "mean_distance_from_Ag_to_its_1_nearest_N_Å": [2.036, 2.038, 2.043]}, "saddle": {"direction": ["[0 1 0]", null, "[1 0 0]"], "mean_distance_from_Ag_to_its_3_nearest_N_Å": [2.174, 2.177, 2.183]}, "barrier_eV": [0.995, 0.966, 0.944]}}, "run_times": ["r²SCAN relaxation and search for lower states of the perfect supercell, in the DFT code (160 atoms): 79 s on 8 vCPUs (AMD EPYC).", "r²SCAN relaxation and search for lower states, in the DFT code (161 atoms): 165 s on 8 vCPUs (AMD EPYC).", "r²SCAN relaxations and searches for lower states under strain of the perfect supercell, in the DFT code, 5 runs (160 atoms): 119 to 241 s each on 8 vCPUs (AMD EPYC).", "r²SCAN relaxations and searches for lower states under strain, in the DFT code (161 atoms): 1,129 s on 8 vCPUs (AMD EPYC).", "r²SCAN saddle search and search for lower states, in the DFT code (161 atoms): 539 s on 8 vCPUs (AMD EPYC).", "r²SCAN saddle searches and searches for lower states under strain, in the DFT code (161 atoms): 1,024 s on 8 vCPUs (AMD EPYC).", "HSE06 relaxation and search for lower states of the perfect supercell, in the DFT code (160 atoms): 27 s on one H200.", "HSE06 relaxation and search for lower states, in the DFT code (161 atoms): 28 s on one H200.", "HSE06 saddle search and search for lower states, in the DFT code (161 atoms): 29 s on one H200.", "PBEsol relaxation and search for lower states of the perfect supercell, in the DFT code (160 atoms): 36 s on 8 vCPUs (AMD EPYC).", "PBEsol relaxation and search for lower states, in the DFT code (161 atoms): 100 s on 8 vCPUs (AMD EPYC).", "PBEsol saddle search and search for lower states, in the DFT code (161 atoms): 71 s on 8 vCPUs (AMD EPYC)."]}